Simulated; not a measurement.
{"formula": "C30H22N2O2S4", "space_group": "P-1", "property": "effective masses", "method": {"name": "r²SCAN+rVV10 without spin–orbit coupling or phonons, as the bare bands' conductivity masses, averaged over each edge's carriers at 300 K", "program": "The DFT code and BoltzTraP2 26.3.1"}, "notes": ["A carrier's mass is the harmonic mean over directions.", "The distance to the next band is the least at one k-point, among the states within 0.1 eV of the edge.", "A density-of-states mass gives the effective density of states at 300 K, and can lie under the conductivity mass where a band isn't parabolic.", "Values are capped at 50 mₑ. A heavier mass is only rough, and the interpolation's noise can make it far too light.", "Coordinates of k are in the reciprocal axes of the conventional cell."], "caution": "The crystal's structure or ground state is in some doubt; see the notes after the results.", "structure": {"cell": {"a": 7.54, "b": 8.086, "c": 10.093, "alpha": 87.49, "beta": 82.96, "gamma": 90.69}, "sites": [["C", "2i", 0.002, 0.467, 0.4382], ["C", "2i", 0.0205, 0.9279, 0.3725], ["C", "2i", 0.0417, 0.8558, 0.245], ["C", "2i", 0.0423, 0.6314, 0.7883], ["C", "2i", 0.095, 0.1284, 0.8385], ["C", "2i", 0.1394, 0.9864, 0.5861], ["C", "2i", 0.1611, 0.9151, 0.4545], ["C", "2i", 0.1541, 0.38, 0.3728], ["C", "2i", 0.2002, 0.7719, 0.202], ["C", "2i", 0.2475, 0.2295, 0.166], ["C", "2i", 0.2455, 0.0408, 0.7986], ["C", "2i", 0.2677, 0.9703, 0.6735], ["C", "2i", 0.3167, 0.8362, 0.4056], ["C", "2i", 0.3359, 0.764, 0.2814], ["C", "2i", 0.371, 0.3414, 0.0703], ["H", "2i", 0.0747, 0.1856, 0.9341], ["H", "2i", 0.212, 0.7169, 0.1052], ["H", "2i", 0.1678, 0.1473, 0.1133], ["H", "2i", 0.295, 0.4168, 0.0055], ["H", "2i", 0.3215, 0.1543, 0.232], ["H", "2i", 0.3488, 0.0248, 0.8639], ["H", "2i", 0.3875, 0.9007, 0.6464], ["H", "2i", 0.4276, 0.8301, 0.4639], ["H", "2i", 0.4593, 0.7018, 0.2492], ["H", "2i", 0.4491, 0.4226, 0.1254], ["H", "2i", 0.4644, 0.2666, 0.0079], ["O", "2i", 0.0905, 0.6611, 0.895], ["N", "2i", 0.1205, 0.3246, 0.2521], ["S", "2i", 0.1724, 0.5241, 0.6605], ["S", "2i", 0.3448, 0.3527, 0.4346]], "relaxed_in": "r²SCAN+rVV10", "starting_structure": "a measured one from the Crystallography Open Database"}, "values": {"electron_mass_mₑ": 21, "electron_masses_by_direction_mₑ": {"along b": 8.2, "at 2° from a": "over 50", "at 2° from the normal to the ab plane": "over 50"}, "electron_density_of_states_mass_mₑ": 12, "effective_density_of_conduction_states_at_300_K_per_cm3": 9.9e+20, "conduction_bottom_at": "zone-boundary point k = (0, 0, 0.5)", "distance_to_the_next_conduction_band_eV": 0.88, "hole_mass_mₑ": 3.6, "hole_masses_by_direction_mₑ": {"at 18° from a": 2.6, "at 18° from the normal to the ac plane": 3.2, "at 4° from the normal to the ab plane": 7.0}, "hole_density_of_states_mass_mₑ": 3.0, "effective_density_of_valence_states_at_300_K_per_cm3": 1.3e+20, "valence_top_at": "zone-boundary point k = (0.5, 0, 0)", "distance_to_the_next_valence_band_eV": 0.7}, "ground_state": {"method": "r²SCAN+rVV10", "program": "dft", "energy_above_hull_meV_per_atom": 168, "magnetic_order": "none"}, "notes_on_the_results": {"notes": ["Electrons, whose edge lies at the zone-boundary point k = (0, 0, 0.5): 8.25 mₑ along b, 57 at 2° from a and 710 at 2° from the normal to the ab plane, with a harmonic mean of 21.4. Their density-of-states mass, with all bands and valleys, is 11.6 mₑ. At the edge's own wavevector, the next band lies 1.01 eV higher. Among the states within 0.1 eV of the edge, that vertical distance falls to about 0.88 eV.", "The remaining notes are on the crystal's structure and ground state.", "Its volume ends 6% smaller than in the measured structure from which it began. The calculation leaves out thermal and zero-point expansion.", "In our tests on crystals of molecules, so narrow a gap in r²SCAN+rVV10 was typically 25 to 40% narrower than HSE06's, which may itself be too narrow."], "on_the_method": {"known_error": "We have no test on crystals of molecules or on bands as narrow as its electrons' and holes', whose masses depend strongly on the functional, and whose real carriers often hop as small polarons."}}, "run_times": {"this_property": ["r²SCAN+rVV10 single point with band energies, 5 runs (60 atoms, 40 k-points): from 7 s (bands at 1 k-point) to 88 s (bands at 320 k-points) on 16 vCPUs, summing to 4.5 min.", "BoltzTraP2, band interpolation and Boltzmann transport (60 atoms, 2 bands, 288 irreducible k-points): 3 s on 4 vCPUs (AMD EPYC).", "Together these used 71 vCPU-minutes."]}}